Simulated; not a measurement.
{"formula": "CaZnO2", "space_group": "Pna2_1", "property": "large polarons", "method": {"name": "r²SCAN, by Fröhlich's model and Feynman's solution of it, from the band masses, the Born charges and the vibrations at Γ", "program": "dft", "known_error": "In our tests on six simple semiconductors and halides, the electrons' coupling lay within 20% of the value that follows from measurements in five (listed by Devreese, arXiv:cond-mat/0004497) and was half of it in CuCl (whose measured phonon we took from memory), and holes, edges of d or f bands and compounds of Pb, Bi or Po weren't tested."}, "notes": ["Masses are in electron masses, at the polar phonons' energy from each band edge, and α is the Fröhlich coupling. The model leaves out short-range forces, which can trap a carrier whatever its α.", "Here k is in the reciprocal vectors of the cell that is given.", "The remaining notes are on the crystal's structure and ground state.", "The gap in r²SCAN is typically 20 to 30% too narrow, by our tests."], "caution": "The crystal's structure or ground state is in some doubt; see the notes after the results.", "values": {"electron_frohlich_coupling": 1.49, "electron_polaron_binding_meV": 101, "electron_polaron_mass_m_e": 0.51, "hole_frohlich_coupling": 5.21, "hole_polaron_binding_meV": 376, "hole_polaron_mass_m_e": 28, "mean_longitudinal_polar_phonon_meV": 67}, "structure": {"cell": {"a": 6.136, "b": 7.158, "c": 5.151}, "sites": [["Ca", "4a", 0.1047, 0.1218, 0], ["Zn", "4a", 0.0729, 0.6293, 0.019], ["O", "4a", 0.047, 0.6073, 0.4016], ["O", "4a", 0.1031, 0.1405, 0.4508]], "relaxed_in": "r²SCAN", "starting_structure": "a calculated one from the Alexandria database"}, "ground_state": {"method": "r²SCAN", "program": "dft", "energy_above_hull_meV_per_atom": 91, "magnetic_order": "none"}, "notes_on_the_results": {"notes": ["ε∞ is 3.54 and ε₀ is 8.82, and 1/ε∞ − 1/ε₀, as a mean over directions, is 0.167. The longitudinal polar modes that screen most lie between 57 and 75 meV.", "Electrons, at Γ: the conductivity mass is 0.39, and α uses ⟨√m⟩² = 0.38. Summed over the polar modes, α is 1.49, and with a mean phonon of 67 meV the length √(ħ/2mω) is 12.2 Å. The polaron is bound by 101 meV, and its mass is 0.51.", "Holes, at Γ: the conductivity mass is 6.3, and α uses ⟨√m⟩² = 4.8. Summed over the polar modes, α is 5.21, and with a mean phonon of 67 meV the length √(ħ/2mω) is 3.5 Å. The polaron is bound by 376 meV, and its mass is 28. By direction and band, the masses run from about 1.8 to 9.2 or more, so one mass stands for them only roughly. So heavy a carrier, with so short a length, may really be a small polaron, which this model doesn't describe. Many carriers would lie further from the edge than the band was followed, so the conductivity mass and the polaron's mass are rough. Another valley at a point near k = (0.21, 0.5, 0.33), 0.07 eV further from the gap, is left out.", "Each band within 0.12 eV of an edge is calculated out to 0.4 Å⁻¹ from it, and interpolated smoothly between the calculated directions. The conductivity mass is from the carriers' mean squared speed in those bands, by Boltzmann's weights. Their kT is set to two fifths of the phonons' energy, so that a parabolic band's current would be carried at that energy.", "For the coupling and the range of masses, a band is taken as a parabola in each direction, which understates α and the polaron's mass where it flattens further out. Where it doesn't reach the phonons' energy, the parabola is fitted where it comes nearest to that, and is rough. In the coupling, a split-off band counts by its Boltzmann factor at 300 K, or is left out if it's over 0.04 eV away and flat in some direction. A polaron's mass is the conductivity mass times the factor that Feynman's whole solution gives for the ellipsoid that best fits its band.", "The remaining notes are on the crystal's structure and ground state.", "Another structure of this formula, one built by analogy with a form of SrZnO₂, in space group Pnma, lies 57 meV per atom below the crystal."]}, "run_times": {"this_property": ["r²SCAN DFPT Γ-point phonons, permittivity and Born charges with their ground state (16 atoms, 72 k-points, further k-points of its own for the field's response): 51 s on 16 vCPUs (AMD EPYC).", "r²SCAN single point with band energies (16 atoms, 48 k-points, bands at 56 k-points): 9 s on 16 vCPUs (AMD EPYC).", "r²SCAN single point with band energies, 3 runs (16 atoms, 48 k-points, bands at 10 k-points): 11 to 17 s each on 4 vCPUs (AMD EPYC), summing to 41 s.", "r²SCAN single point with band energies (16 atoms, 48 k-points, bands at 169 k-points): 61 s on 4 vCPUs (Intel Xeon).", "Together these used 23 vCPU-minutes."]}}